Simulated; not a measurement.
{"formula": "La6Cu5Al", "space_group": "Cmmm", "property": "Bader charges", "method": {"name": "r²SCAN, with Bader's analysis of the density", "program": "our DFT code", "known_error": "In our tests on over 100 crystals, our DFT code's and VASP's mean charges of an element differed by 0.01 e in the median, and by about 0.3 e at most, in perchlorates, where our DFT code's match a calculation with all the electrons."}, "notes": ["Sites are numbered by element in the order of the structure's list, and are given only where an element's atoms differ by 0.05 e or more.", "A Bader charge is not an oxidation state: in a salt it's usually smaller, and in an alloy it also counts how the atoms share the space.", "Our own script averages the atoms' charges, and gives any maximum of the density on a bond between two like atoms of a non-metal or metalloid to those atoms.", "Electrons between the atoms, as in an electride, count as an atom's unless the density has a maximum there."], "values": {"mean_charges_e": {"La": 1.16, "Cu": -1.19, "Al": -1.01}, "charges_of_unlike_sites_e": {"Cu1": -1.11, "Cu2": -1.22, "Cu3": -1.21}, "mean_basin_volumes_Å3": {"La": 24.4, "Cu": 24.6, "Al": 27.2}}, "structure": {"cell": {"a": 5.089, "b": 15.623, "c": 7.455}, "sites": [["La", "4k", 0, 0, 0.2309], ["La", "8n", 0, 0.3275, 0.2531], ["Cu", "2b", 0.5, 0, 0], ["Cu", "4i", 0, 0.1678, 0], ["Cu", "4j", 0, 0.1444, 0.5], ["Al", "2c", 0.5, 0, 0.5]], "relaxed_in": "r²SCAN", "starting_structure": "a calculated one from the Alexandria database"}, "ground_state": {"method": "r²SCAN", "program": "our DFT code", "energy_above_hull_meV_per_atom": 61, "magnetic_order": "none"}, "run_times": {"this_property": ["Our DFT code, r²SCAN single point with Bader charges (12 atoms, 320 k-points): 24 s on 16 vCPUs (Intel Xeon)."]}}